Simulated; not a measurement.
{"formula": "NdCoSi3", "space_group": "I4mm", "property": "optical response and colour of a metal", "method": {"name": "r²SCAN", "program": "our DFT code", "known_error": "In our tests on 21 metals, its reflectance near 633 nm missed the measured one by 4 percentage points in the median, but by 19 to 28 in copper, TiN and AuAl₂, and in an earlier test by 38 in VN."}, "notes": ["The spectrum is that of independent particles, without local fields or spin–orbit coupling. The free electrons' damping isn't calculated, but taken as 0.1 eV. The transitions between bands are smeared by 0.1 eV, and their lifetimes, which would smooth peaks and dips, are left out.", "A reflectance is a flat surface's at normal incidence, and the colour is that of its mirror reflection in daylight. They and ε are means over polarisations. The film is free-standing and has that mean ε, and the sunlight is AM1.5G. The sphere is far smaller than the wavelength, and a value for a range is a mean over photon energy.", "The 4f electrons of Nd are held in the core, so every transition from or to them is missing.", "The lowest plasmon is taken as the first energy at which ε₁ rises through zero with an ε₂ under 2, or under 5 if that zero is sharp. The strongest peak of energy loss can lie far higher. Over 8 eV ε₁ often grazes zero, so the plasmon can be many eV wide, and another zero could have counted. Its energy hasn't been tested against measurement.", "The remaining notes are on the crystal's structure and ground state.", "Nd is calculated as trivalent, with its 4f electrons held in the core, so their moment and levels are left out. Its PAW file is pslibrary's, regenerated with an added f projector that was set by agreement with VASP."], "structure": {"cell": {"a": 4.117, "c": 9.574}, "sites": [["Nd", "2a", 0, 0, 0], ["Co", "2a", 0, 0, 0.3427], ["Si", "2a", 0, 0, 0.5776], ["Si", "4b", 0, 0.5, 0.2436]], "relaxed_in": "r²SCAN", "starting_structure": "a calculated one from the Materials Project"}, "values": {"unscreened_plasma_energy_of_free_electrons_eV": 4.0, "least_unscreened_plasma_energy_over_polarisations_eV": 3.32, "polarisation_of_plasmon_and_onset": "across c", "lowest_plasmon_eV": 17.08, "interband_onset_eV": null, "reflectance_percent": {"450 nm": 53, "550 nm": 55, "633 nm": 57, "650 nm": 57}, "permittivity_at_633_nm": {"ε1": 2.1, "ε2": 26}, "interband_ε2": {"0.5 eV": 41, "0.75 eV": 32, "1 eV": 22, "1.25 eV": 27, "1.5 eV": 36, "2 eV": 25, "3 eV": 17, "5 eV": 13}, "colour_CIELAB": {"L*": 79, "a*": 0, "b*": 2, "C*": 2}, "sunlight_absorbed_by_an_opaque_piece_percent": 43, "daylight_through_a_10_nm_film_percent": 18, "width_of_hyperbolic_range_eV": 0.0, "absorption_of_a_small_sphere_in_water_um2_per_um3": {"400 to 700 nm": 12, "700 to 1350 nm": 3.9}, "mean_interband_ε2_from_800_to_2500_nm": 31}, "ground_state": {"method": "r²SCAN", "program": "our DFT code", "energy_above_hull_meV_per_atom": 0, "magnetic_order_without_4f_moments": "none"}, "notes_on_the_results": {"notes": ["The free electrons' plasma energy is 4.00 eV (4.3 across c and 3.3 along c). The plasmon is given for light polarised across c, where the crystal conducts best. That polarisation's ε₁ first rises through zero at 0.90 eV, but with an ε₂ of 24 that is too damped to count as a plasmon. The lowest zero that is sharp, or has little loss, is the plasmon at 17.08 eV.", "Up to 8 eV, the mean ε₂ of the transitions between bands has a local peak of 36 at 1.5 eV. For light polarised across c, the ε₂ of the transitions between bands is already over 1 at 0.3 eV, the lowest energy that is looked at, so no onset is given. A clear window, in which it stays under 1 just above the plasmon, is looked for only where the plasmon lies under 5 eV.", "At 633 nm, by axis, ε is −1.2 + 28i across c and 8.7 + 23i along c. Depending on the polarisation, it reflects 60% across c and 52% along c, a contrast of 8 points.", "The absorption of a small sphere of it in water has no strong, clear peak between 0.5 and 5 eV, but rises to 41 μm² per μm³ by 5 eV. The sphere's plasmon needs ε₁ near −3.5 and a small ε₂.", "From 2.37 eV to 3.38 eV, ε₁ is negative for one polarisation and positive for another, and that is the widest of several such stretches. But to count as hyperbolic it has to be larger in size than ε₂ in both, and no such range is 0.05 eV wide. Within that stretch it comes nearest at 2.64 eV, where ε is −3.4 + 20i across c and 3.2 + 18i along c."]}, "run_times": {"this_property": ["Our DFT code, r²SCAN single point with independent-particle optics (5 atoms, 864 k-points, 35 empty bands): 1.7 min on 4 vCPUs (AMD EPYC)."]}}